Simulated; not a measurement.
{"defect": "Si in place of Hf", "place": "6.2 Å into the amorphous HfO₂ from interface 2, the lower (001) face of Si under HfO₂", "stack": "HfO₂ on Si(001)", "series": ["Si on the Hf site of amorphous HfO₂ in a stack of HfO₂ on Si(001), by its depth at interface 2, the lower (001) face of Si under HfO₂"], "model": "The clean cell has 237 atoms and is 10.9 × 10.9 Å in the plane. It repeats 17 Å of Si and 14 Å of amorphous HfO₂, with no vacuum. The cell is a periodic stack of 17 Å of Si(001), at its own r²SCAN lattice in the plane, and 14 Å of amorphous HfO₂, of about 10.0 g/cm³. The channel's two faces have 24 Si–O and 4 Si–H bonds, and 2 Si–Si between their own atoms. The film has just enough oxygen to close every shell. The learned potentials NEP89 and PET-MAD melted the film and cooled it over about 160 ps, with restraints that kept the faces' chosen bonds, the layers and a small dipole, and kept it from crystallising. It was chosen from several such quenches for a clean gap and a weak field in the channel, in r²SCAN. r²SCAN made and undid 24 defects in it, to let it settle, and relaxed its atoms and its period. A real interface has many local structures, and this is only one model.", "method": "Plane-wave PAW DFT in our DFT code, with waves that fade out about a cutoff of 510 eV and end at 561, the one k-point (¼, ¼, ¼) and 0.01 eV of Gaussian smearing. The meta-GGA r²SCAN and the screened hybrid HSE06 each relaxed all the atoms, at a fixed lattice. The learned potential PET-MAD, which knows no charge, relaxed 42 starts near this site and proposed 16 forms. Rough neutral single points, and then the relaxed states' orbitals, suggested which charges could be stable with the Fermi level between about -1.6 and 2.7 eV on HSE06's scale below. No charge past ±4 was tried, nor past ±2 in a cell that differs from the clean one only by an O atom or an added H. r²SCAN relaxed the likeliest forms, and some that were built by rule, with the charge 0, −1 or −2. In each charge that it held, it also relaxed any new form among the lowest two that another learned potential found from those forms and 32 or more distortions. That search had two rounds, whose starts and forms are counted together, repeats included. The second had more and other distortions, and handed up to twice as many forms to r²SCAN. HSE06 relaxed the lowest of them and further starts, with the charge 0 or −1. Each charge's lowest state was then solved again, in every functional, with a free spin and a search for lower electronic states. A charge counts only if it stays at the defect. Its periodic images are removed by this study's own solution of Komsa and Pasquarello's model, with a Gaussian charge and a fitted dipole between layers of calculated permittivity, lined up at the far atoms. As a check, HSE06 relaxed each state again in a cell of twice the area, without that search. A layer's band edges are calculated apart, in the same functional on a k-mesh, and lined up by the potential at its inner atoms. They are the bulk material's, and lack a thin layer's confinement, though a monolayer's are those of the lone sheet. A crystal's have r²SCAN's shift from spin–orbit coupling, which nothing else has, and a glass's lie in the tails of its bands. No energy has vibrations or temperature.", "known_errors": "Against 10 measured levels of dangling bonds at Si and SiC under SiO₂, HSE06 was 0.58 eV off on average (28% of the gap). That failed our check, as it did no better between like cases than predicting no change. On Si its +1/0 levels were on average 0.31 eV too low (28%), and its 0/−1 levels 0.13 eV too high (12%). On SiC those of a C adatom over a second-layer C, which may not be the measured centre, were 2.01 eV too high (62%). Against 46 measured levels of main-group defects in bulk crystals, placed in the middle of such stacks' channels, HSE06 gave a value for 43, and was 0.13 eV off on average (7% of the gap). That missed our marks, but beat predicting no change between like cases. Against 24 measured levels of transition metals placed likewise, HSE06 was 0.18 eV off on average (13% of the gap). That passed our check. Against 9 measured levels in insulators, which are less surely assigned, HSE06 gave a value for 7, and was 0.54 eV off on average (8% of the insulator's calculated gap), mostly too low. That missed our marks, but beat predicting no change between like cases. Against 36 measured valence offsets at insulators, HSE06 was 0.73 eV off on average (36% of their size), mostly too low. That missed our marks, but beat predicting no change between like cases. HSE06's isotropic hyperfine couplings were a median of 22% from 9 measured ones. That missed our marks, but beat predicting no change between like cases. This stack's HSE06 barrier for holes from Si into amorphous HfO₂, as a mean over its interfaces, is 0.20 eV (8%) under the median of 6 laboratories' measurements, which span 0.6 eV. This stack's HSE06 barrier for electrons from the valence edge of Si into amorphous HfO₂, as a mean over its interfaces, is 0.07 eV (2%) under one laboratory's measurement. A 4×4 k-mesh moved r²SCAN's formation energies of seven defects by up to 0.03 eV (about 1%) in a stack on Si that is 12 Å wide, and a Si vacancy's by 0.18 eV (about 5%) in one of 11 Å. The search for forms had one round unless the method says two, and it can miss a lower one, above all in a glass. After one round, a harder search put some charge over 0.1 eV lower in r²SCAN in 18 of 70 random defects, by 0.55 eV on average (19% of those formation energies) and up to 1.3. After two, a third round did so in 8 of 50 others, by 0.47 eV on average (23% of those formation energies) and up to 1.0. A state with fewer than two unpaired electrons had our DFT code's light search for lower electronic states, and its standard one lowered none of 180 such states. In 139 defects, VASP's r²SCAN levels on the same structures differed by 0.02 eV on average (0.8% of the first layer's HSE06 gap).", "notes": ["In HSE06's charge 0 the stack has rebonded well beyond the defect, and an atom over 5 Å away has moved by over 1 Å. Its energy and levels include that rearrangement.", "In HSE06's charge 0 the atoms that have moved or rebonded reach nearly or right across the cell, so that form may need its own periodic images. A cell of twice the area gave no check of it.", "None of the other charges that were tried gave HSE06 a deep level in that range. This cell can't show a shallow level.", "The defect may have further levels in its own layer's wider gap, since a charge whose orbital lies in the bands of Si can't be kept on it here."], "conventions": "Edges, levels and orbitals count from each functional's own valence edge of Si, where that layer comes nearest to the defect. A formation energy has the Fermi level there, and exchanges atoms with Si and hcp Hf. A solid element has its r²SCAN structure, a dense k-mesh, and no spin unless it's Cr, Mn, Fe, Co or Ni. A hybrid's energy for a metal is a doubtful zero, as the program often warned there of an unstable state, and its search lowered Co and Ni by 0.1 to 0.3 eV an atom. Atoms keep their numbers in the clean stack. The near atoms' places count from the defect's centre, with z across the layers. Each is at its periodic image nearest that, so a bond may cross the cell's edge. An IAO charge is an atom's charge in our DFT code's intrinsic atomic orbitals.", "the_site_in_the_clean_stack_in_HSE06": {"atoms": [{"atom": "Hf160", "bonds_angstrom": ["O 2.026", "O 2.043", "O 2.043", "O 2.081", "O 2.133", "O 2.179"], "iao_charge": 1.53}]}, "band_edges_eV": {"HSE06": {"Si": {"valence": 0.0, "conduction": 1.13}, "amorphous HfO₂": {"valence": -2.66, "conduction": 2.9}}, "HISS": {"Si": {"valence": 0.0, "conduction": 1.41}, "amorphous HfO₂": {"valence": -3.01, "conduction": 3.35}}, "TASK": {"Si": {"valence": 0.0, "conduction": 1.0}, "amorphous HfO₂": {"valence": -2.4, "conduction": 2.92}}, "r²SCAN": {"Si": {"valence": 0.0, "conduction": 0.76}, "amorphous HfO₂": {"valence": -2.13, "conduction": 2.31}}, "G₀W₀ from HSE06, in the bulk crystal, on HSE06's scale, with no like correction to the defect's levels": {"known_error": "G₀W₀'s edges aren't shown to be better than the hybrids'. It has no vertex terms or vibrations, its gap of Si is 1.41 eV, or 26% over the 1.12 measured at room temperature, and a start from r²SCAN made seven crystals' gaps 6 to 15% narrower.", "Si": {"valence": -0.55, "conduction": 0.86}}}, "lowest held charges as the Fermi level rises through the gap of Si": {"HSE06": ["0"], "HISS": ["0"], "TASK": ["0"], "r²SCAN": ["0"]}, "charge_states": [{"charge": "0", "formation_energy_eV": {"HSE06": 2.56, "HISS": 2.62, "r²SCAN": 2.77}, "in_HSE06": {"net_spin_moment_mu_B": 0, "atoms": [{"atom": "Si238", "bonds_angstrom": {"O208": 1.633, "O198": 1.638, "O233": 1.639, "O183": 1.658}, "bond_angles_degrees": [96.2, 101.9, 106.7, 108.7, 110.3, 128.1], "iao_charge": 1.71}, {"atom": "O132", "bonds_angstrom": {"Hf224": 2.11, "Hf135": 2.137, "Hf166": 2.184}, "bond_angles_degrees": [98.0, 112.6, 117.8], "iao_charge": -0.81, "iao_charge_in_the_clean_stack": -0.78}, {"atom": "Hf154", "bonds_angstrom": {"O191": 1.977, "O115": 1.988, "O173": 2.026, "O192": 2.135, "O114": 2.219, "O112": 2.342}, "iao_charge": 1.58, "iao_charge_in_the_clean_stack": 1.58}, {"atom": "Hf135", "bonds_angstrom": {"O193": 1.96, "O234": 2.061, "O194": 2.071, "O132": 2.137, "O237": 2.286, "O150": 2.714, "O229": 2.802}, "iao_charge": 1.64, "iao_charge_in_the_clean_stack": 1.6}, {"atom": "O178", "bonds_angstrom": {"Hf205": 2.012, "Hf142": 2.072, "Hf236": 2.251}, "bond_angles_degrees": [87.4, 107.8, 155.8], "iao_charge": -0.78, "iao_charge_in_the_clean_stack": -0.83}, {"atom": "Hf142", "bonds_angstrom": {"O191": 2.037, "O203": 2.044, "O178": 2.072, "O195": 2.124, "O173": 2.169, "O234": 2.253, "O157": 2.261}, "iao_charge": 1.49, "iao_charge_in_the_clean_stack": 1.51}, {"atom": "O172", "bonds_angstrom": {"Hf130": 2.235, "Hf170": 2.268, "Hf205": 2.347, "Hf168": 2.369}, "bond_angles_degrees": [93.6, 103.0, 105.8, 108.5, 115.9, 125.6], "iao_charge": -0.87, "iao_charge_in_the_clean_stack": -0.79}, {"atom": "O158", "bonds_angstrom": {"Hf169": 1.996, "Hf147": 2.146, "Hf143": 2.292}, "bond_angles_degrees": [101.6, 127.7, 129.9], "iao_charge": -0.81, "iao_charge_in_the_clean_stack": -0.84}], "new_bonds_angstrom": {"Hf130–O207": 2.74, "Hf135–O150": 2.71, "Hf136–O193": 2.42, "Hf170–O172": 2.27, "O178–Hf236": 2.25, "Hf179–O181": 2.4, "O183–Si238": 1.66, "O198–Si238": 1.64, "O208–Si238": 1.63, "O233–Si238": 1.64}, "broken_bonds_angstrom": {"O132–Hf154": 2.86, "Hf135–O178": 3.4, "Hf142–O172": 3.62, "O158–Hf215": 3.42, "Hf166–O178": 3.36, "O186–Hf220": 3.04, "Hf206–O237": 3.1}, "largest_move_of_a_host_atom_angstrom": {"within 5 Å": 0.94, "beyond": 1.01}, "included_correction_for_periodic_images_eV": -0.01, "near_atoms_angstrom": {"Si238": [0.0, 0.0, 0.0], "O208": [-0.63, 1.19, -0.92], "O198": [-1.11, -0.44, 1.12], "O233": [0.86, -1.3, -0.49], "O183": [1.05, 0.72, 1.06], "O232": [-1.86, -1.26, -1.45], "Hf179": [-0.16, 0.56, 2.85], "O207": [0.23, -0.68, -2.82], "Hf130": [-2.2, 0.51, -2.4], "Hf235": [-2.98, -1.38, 0.27], "Hf129": [3.11, 1.12, 0.62], "O228": [3.26, -0.15, -0.93], "Hf215": [1.62, -3.0, 0.4], "Hf136": [2.25, -1.21, -2.41], "Hf170": [-1.15, 3.33, -0.43], "O194": [2.41, 2.51, -0.71], "O197": [1.12, -0.92, 3.24], "O193": [1.97, 1.08, -3.13], "O172": [-2.64, 2.67, -2.01], "Hf143": [0.0, -2.62, 3.62], "Hf135": [2.89, 2.76, -2.71], "Hf147": [3.2, -1.37, 3.44], "O203": [-4.18, 0.42, -2.98], "O150": [0.59, 3.76, -3.74], "O158": [2.21, -3.25, 3.76], "Hf168": [-1.63, 3.39, -4.02], "O234": [4.72, 1.84, -2.46], "O237": [4.21, 4.25, -1.58], "Hf205": [-4.78, 3.62, -1.86], "O192": [1.45, 1.75, -5.9], "O191": [3.95, 0.84, -4.91], "O157": [-3.15, 2.43, -5.18], "O229": [2.55, -5.35, -2.85], "O132": [3.1, 3.68, -4.62], "Hf142": [-5.09, 1.55, -4.42], "Hf224": [1.27, 3.82, -5.66], "Hf169": [3.02, -5.07, 3.82], "O178": [-4.9, 3.54, -3.87], "O195": [-4.84, -0.15, -5.66], "Hf154": [3.45, 1.67, -6.63], "O114": [3.15, -0.48, -7.08], "Hf166": [3.64, -5.09, -4.68], "Hf236": [-4.24, 3.95, -5.98], "O173": [5.16, 2.66, -6.17], "O112": [2.56, 3.67, -7.47], "O115": [4.45, 1.34, -8.31]}}, "higher_forms_without_the_electronic_search": {"r²SCAN": [{"eV_higher": 1.25, "net_spin_moment_mu_B": 0, "new_bonds_angstrom": {"Hf179–O181": 2.52, "O183–Si238": 1.67, "O198–Si238": 1.66, "O232–Si238": 1.68, "O233–Si238": 1.61}}]}}], "to_add_to_HSE06's_formation_energies_eV": {"with Hf from amorphous HfO₂ that is in equilibrium with the element O": -10.39}, "charges_tried_and_not_held": {"HSE06": {"−1": "an electron lay in the stack's own empty states, wholly or in part"}, "r²SCAN": {"−1": "an electron lay in the stack's own empty states, wholly or in part", "−2": "an electron lay in the stack's own empty states, wholly or in part"}}, "agreement_of_the_functionals": {"formation_energies_of_one_sign": "1 of 1"}, "run_times": ["r²SCAN relaxation in our DFT code, 11 runs (237 atoms): 120 to 724 s each on 16 vCPUs (AMD EPYC, AMD EPYC 9755, Intel Xeon, Intel Xeon 6975P-C).", "search of the defect's forms with the learned potential PET-MAD, 2 runs (237 atoms): 250 to 253 s each on 16 vCPUs (Intel Xeon).", "r²SCAN single point with a search for lower states in our DFT code, 2 runs (237 atoms): 243 to 278 s each on 16 vCPUs (AMD EPYC).", "r²SCAN rough single points on the proposed forms in our DFT code, 2 runs (237 atoms): 157 to 173 s each on 16 vCPUs (Intel Xeon).", "relaxations with a learned potential, and not DFT, 2 runs (237 atoms): 10 to 18 s each on one shared H100.", "HSE06 relaxation in our DFT code, 2 runs (237 atoms): 712 to 722 s each on 16 vCPUs (AMD EPYC).", "HSE06 single point with a search for lower states in our DFT code, 2 runs (237 atoms): 1,194 to 1,798 s each on 32 vCPUs (AMD EPYC, Intel Xeon).", "HSE06 relaxation in our DFT code (237 atoms): 2,742 s on 32 vCPUs (AMD EPYC).", "HISS single point with a search for lower states in our DFT code, 2 runs (237 atoms): 1,331 to 1,365 s each on 32 vCPUs (AMD EPYC).", "TASK single point with a search for lower states in our DFT code, 2 runs (237 atoms): 240 to 655 s each on 16 vCPUs (AMD EPYC, Intel Xeon Platinum 8488C).", "HSE06 relaxation in our DFT code (474 atoms): 61 s on one H200.", "HSE06 relaxation in our DFT code (474 atoms): 68 s on one H100."]}